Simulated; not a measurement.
{"formula": "NaBe2(BO3)F2", "space_group": "C2", "property": "Pockels effect", "method": {"name": "r²SCAN perturbation theory for χ⁽²⁾, the Raman tensors, the Born charges and the vibrations at Γ, in a clamped cell at 0 K and at low optical frequency", "program": "The DFT code, with our own scripts for combining those by Veithen, Gonze and Ghosez's formula", "known_error": "In our tests of χ⁽²⁾, from which the electrons' part follows, on 17 crystals with gaps over 1.5 eV in r²SCAN, a main entry was typically 15% from the one measured with infrared light and at worst 3 times it, in NaNO₂, and small entries were far rougher."}, "notes": ["The electrons' response keeps r²SCAN's own gap, which is about 6.8 eV on its k-mesh, though a mesh can miss the band edges. The electrons' part of r doesn't rest on the vibrations, and is given for its own best directions.", "Here x lies along a, and z is normal to a and b.", "The remaining notes are on the crystal's structure and ground state.", "The gap in r²SCAN is typically 20 to 30% too narrow, by our tests."], "structure": {"cell": {"a": 12.523, "b": 8.674, "c": 7.582, "beta": 113.76}, "sites": [["Na", "2a", 0, 0, 0], ["Na", "2a", 0, 0.3972, 0], ["Na", "2b", 0, 0.263, 0.5], ["Na", "2b", 0, 0.8555, 0.5], ["Be", "4c", 0.1805, 0.4866, 0.7985], ["Be", "4c", 0.188, 0.7652, 0.3004], ["Be", "4c", 0.2163, 0.0172, 0.8048], ["Be", "4c", 0.2237, 0.2348, 0.3047], ["B", "4c", 0.2104, 0.7539, 0.9749], ["B", "4c", 0.2258, 0.4958, 0.4844], ["O", "4c", 0.1993, 0.6751, 0.8118], ["O", "4c", 0.2048, 0.6739, 0.1268], ["O", "4c", 0.2205, 0.4139, 0.6354], ["O", "4c", 0.2244, 0.6529, 0.4859], ["O", "4c", 0.2328, 0.9099, 0.991], ["O", "4c", 0.2381, 0.4198, 0.3351], ["F", "4c", 0.0543, 0.4416, 0.7532], ["F", "4c", 0.0642, 0.8259, 0.247], ["F", "4c", 0.0888, 0.0594, 0.6938], ["F", "4c", 0.0963, 0.196, 0.1872]], "relaxed_in": "r²SCAN", "starting_structure": "a measured one from the Crystallography Open Database"}, "values": {"largest_r_pm_per_V": null, "largest_n3r_pm_per_V": null, "largest_n3r_over_the_permittivity_along_the_field_pm_per_V": null, "largest_electrons_part_pm_per_V": 0.47, "refractive_indices_for_light_polarised": {"at θ = 66° from z and φ = 0° from x": 1.401, "along b": 1.487, "along c": 1.488}}, "ground_state": {"method": "r²SCAN", "program": "dft", "energy_above_hull_meV_per_atom": 6, "magnetic_order": "none"}, "notes_on_the_results": {"notes": ["No r is given. A vibration at Γ is imaginary, at 41i cm⁻¹, so in r²SCAN the crystal would distort, unless zero-point motion or heat holds it. The ions' response is given only at a minimum. That vibration's kinetic energy is 55% Na, 31% F and 10% O. Moving the atoms along the vibration at 41i cm⁻¹ would lower the space group to P1."]}, "run_times": {"this_property": ["r²SCAN DFPT Raman tensors and χ⁽²⁾ with their ground state (36 atoms, 2×2×2 k-mesh, 3×3×3 k-mesh for the density and further k-points of its own for the field's response): 74 s on 16 vCPUs (Intel Xeon).", "r²SCAN DFPT Γ-point phonons, permittivity and Born charges with their ground state (36 atoms, 24 k-points, further k-points of its own for the field's response): 2.6 min on 16 vCPUs (Intel Xeon).", "Together these used 61 vCPU-minutes."]}}